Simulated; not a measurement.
{"formula": "SrPtF6", "space_group": "P-31c", "property": "band gap under pressure", "method": {"name": "r²SCAN, from cells of slightly less and more volume with the shape and atoms relaxed, at 0 K", "program": "dft", "known_error": "In our tests of r²SCAN on nine mostly stiff crystals without moments, the gap's dE/d ln V was on average 1.0 eV from the measured one and its dE/dP 7 meV per GPa, though a soft crystal's error per GPa can be many times that."}, "notes": ["The slopes leave out spin–orbit coupling, which can change them.", "The remaining notes are on the crystal's structure and ground state.", "In our tests on compounds of Rh, Ir, Pd, Pt or Au with oxygen or a halogen, the gap in r²SCAN was typically 30 to 50% narrower than HSE06's, which may itself be too wide.", "With spin–orbit coupling a gap in r²SCAN is usually too narrow, so it needn't be nearer the real one than the gap without."], "caution": "Some of these results are doubtful; see the notes after them.", "structure": {"cell": {"a": 5.304, "c": 10.292}, "sites": [["Sr", "2c", "1/3", "2/3", 0.25], ["Pt", "2b", 0, 0, 0], ["F", "12i", 0.027, 0.3072, 0.6119]], "relaxed_in": "r²SCAN", "starting_structure": "a calculated one from the Alexandria database"}, "values": {"gap_slope_with_pressure_meV_per_GPa": -21.8, "gap_slope_with_log_volume_eV": 0.39, "least_direct_gap_slope_with_log_volume_eV": 0.39, "hydrostatic_bulk_modulus_GPa": 17.7}, "ground_state": {"method": "r²SCAN", "program": "dft", "energy_above_hull_meV_per_atom": 36, "band_gap_eV": 3.2, "band_gap_with_spin_orbit_eV": 3.01, "magnetic_order": "none"}, "notes_on_the_results": {"notes": ["With 2% less and more volume (steps of 0.02 in ln V), and the shape and atoms relaxed, the pressure changes by +0.42 and −0.29 GPa, which is a bulk modulus of 17.7 GPa. Each 1% of volume changes a by 0.45% and c by 0.10%.", "The r²SCAN gap changes by −6 meV when squeezed and by +9 meV when stretched, so dE/d ln V is 0.39 eV and dE/dP is −21.8 meV per GPa.", "The gap stays direct, so the least direct gap has nearly the same slope.", "A slope of under 1 eV in the volume is within the method's error, so even its sign is unsure.", "The remaining notes are on the crystal's structure and ground state.", "The crystal lies 36 meV per atom above another structure of this formula, one from our own calculations in space group R-3."]}, "run_times": {"this_property": ["r²SCAN relaxation in a fixed cell, 7 runs (16 atoms, 196 k-points): from 5 s (1 step) to 24 s (2 steps) on 16 vCPUs, summing to 1.7 min.", "r²SCAN single point with band energies, 3 runs (16 atoms, 48 k-points): from 13 s (bands at 31 k-points) to 15 s (bands at 32 k-points) on 4 vCPUs (Intel Xeon), summing to 42 s.", "Together these used 31 vCPU-minutes."]}}